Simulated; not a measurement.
{"defect": "a vacancy of Si", "passivant": "2 H", "place": "3.4 Å into the Si from interface 1, the (001) interface of Si₀.₅Ge₀.₅ under Si", "stack": "Si₀.₅Ge₀.₅ on Si(001)", "series": ["H at one Si vacancy (at Si143, a vacancy of Si) in a stack of Si₀.₅Ge₀.₅ on Si(001), by the number of passivating atoms"], "model": "The clean cell has 240 atoms and is 12.2 × 12.2 Å in the plane. It repeats 17 Å of Si₀.₅Ge₀.₅ and 16 Å of Si, with no vacuum. The cell is a coherent (001) superlattice of 17 Å of Si₀.₅Ge₀.₅ and 16 Å of Si, with Si's r²SCAN lattice constant in the plane (a = 5.444 Å). The Si₀.₅Ge₀.₅ is compressed by 1.9%. The alloy is quasi-random, with nearly its mean composition in each plane, and its band edges are those of a small cell that was chosen to match larger random ones'. It was built from the ideal lattices, and r²SCAN relaxed its atoms and, with the alloy ordered, its period.", "method": "Plane-wave PAW DFT in our DFT code, with waves that fade out about a cutoff of 510 eV and end at 561, the one k-point (¼, ¼, ¼) and 0.01 eV of Gaussian smearing. The meta-GGA r²SCAN and the screened hybrid HSE06 each relaxed all the atoms, at a fixed lattice. The learned potential PET-MAD, which knows no charge, relaxed 64 starts of the bare defect and 52 with the passivant, and proposed their forms. Rough neutral single points, and then the relaxed states' orbitals, suggested which charges could be stable with the Fermi level between about -0.5 and 1.1 eV on HSE06's scale below. No charge past ±4 was tried, nor past ±2 in a cell that differs from the clean one only by an O atom or an added H. r²SCAN relaxed the likeliest forms, and any that were built by rule, with the charge +2, +1, 0, −1, −2, −3 or −4 when bare and +2, +1, 0, −1, −2 or −3 with the passivant. In each charge that the bare defect or the passivated one held, it also relaxed any new form among the lowest two that another learned potential found from those forms and 32 or more distortions. For the bare and the passivated defect that search had two rounds, whose starts and forms are counted together, repeats included. The second had more and other distortions, and handed up to twice as many forms to r²SCAN. HSE06 relaxed the lowest of them, and further starts. Each charge's lowest state was then solved again with a free spin and a search for lower electronic states. A charge counts only if it stays at the defect, and its periodic images are removed by this study's own solution of Komsa and Pasquarello's model for layered dielectrics. The single points are only of the charges that HSE06 holds. So small a cell can't show a shallow level. A layer's band edges are calculated apart, in the same functional on a k-mesh, and lined up by the potential at its inner atoms. They are the bulk material's, and lack a thin layer's confinement, though a monolayer's are those of the lone sheet. A crystal's have r²SCAN's shift from spin–orbit coupling, which nothing else has, and a glass's lie in the tails of its bands. No energy has vibrations or temperature.", "known_errors": "Against 10 measured activation energies of H₂'s reaction with dangling bonds and of the H's loss, with zero-point terms, HSE06 was 0.35 eV off on average (16% of their size). That missed our marks, but beat predicting no change between like cases. The others' mean misses were: HISS 0.36 eV (17%), r²SCAN 0.39 eV (18%). At the Si and Ge of a channel, its barriers counted from H₂ in the gas were on average 0.33 eV too low (21%), and its energies to free an H atom 0.48 eV too high (18%). Some of the measured barriers count from H₂ dissolved in the oxide, which could move that first error by 0.1 eV (6%) either way. Those are all in Si, SiGe, SiC or SiO₂, and no other material's, passivant's or step's energy was checked. r²SCAN's anharmonic X–H stretches were on average 2.6% from 12 measured ones, some of them on free surfaces. That failed our check, as it did no better between like cases than predicting no change. Against 10 measured levels of dangling bonds at Si and SiC under SiO₂, HSE06 was 0.58 eV off on average (28% of the gap). That failed our check, as it did no better between like cases than predicting no change. On Si its +1/0 levels were on average 0.31 eV too low (28%), and its 0/−1 levels 0.13 eV too high (12%). On SiC those of a C adatom over a second-layer C, which may not be the measured centre, were 2.01 eV too high (62%). Against 46 measured levels of main-group defects in bulk crystals, placed in the middle of such stacks' channels, HSE06 gave a value for 43, and was 0.13 eV off on average (7% of the gap). That missed our marks, but beat predicting no change between like cases. Against 24 measured levels of transition metals placed likewise, HSE06 was 0.18 eV off on average (13% of the gap). That passed our check. Against 7 measured valence offsets of heterojunctions, HSE06 was 0.12 eV off on average (23% of their size). That missed our marks, but beat predicting no change between like cases. HSE06's isotropic hyperfine couplings were a median of 22% from 9 measured ones. That missed our marks, but beat predicting no change between like cases. This stack's HSE06 barrier for holes from Si₀.₅Ge₀.₅ into Si, as a mean over its interfaces, is 0.15 eV (42%) over one laboratory's measurement. A 4×4 k-mesh moved r²SCAN's formation energies of seven defects by up to 0.03 eV (about 1%) in a stack on Si that is 12 Å wide, and a Si vacancy's by 0.18 eV (about 5%) in one of 11 Å. The search for forms had one round unless the method says two, and it can miss a lower one, above all in a glass. After one round, a harder search put some charge over 0.1 eV lower in r²SCAN in 18 of 70 random defects, by 0.55 eV on average (19% of those formation energies) and up to 1.3. After two, a third round did so in 8 of 50 others, by 0.47 eV on average (23% of those formation energies) and up to 1.0. A state with fewer than two unpaired electrons had our DFT code's light search for lower electronic states, and its standard one lowered none of 180 such states. In 139 defects, VASP's r²SCAN levels on the same structures differed by 0.02 eV on average (0.8% of the first layer's HSE06 gap). In 73 cases drawn at random, a wider search from another seed found a passivated form over 0.1 eV lower in r²SCAN for 21, by up to 3.44 eV (74% of its binding energy). In 69 cases, VASP's r²SCAN binding energy on the same structures differed by 0.03 eV on average (0.5%).", "notes": ["The lone interstitial: In HSE06's charge +1 it brings the new bonds Si190–H241 and Si192–H241. In HSE06's charge −1 it brings the new bond Si183–H241.", "In HSE06 the conduction band of Si reaches into the gap of Si₀.₅Ge₀.₅, to 0.61 eV, so a level or a Fermi level over that lies in that band.", "At a level outside the gap of Si₀.₅Ge₀.₅, one of the two charges would in time give its carrier to those bands. It stays at the defect here, since this thin cell's gap is wider or its own atoms hold it.", "Bare: In HSE06's charge −1 a neighbouring Si has moved into the vacant site and left its own, which makes another defect. So a level between such a charge and another joins two different defects."], "conventions": "Edges, levels and orbitals count from each functional's own valence edge of Si₀.₅Ge₀.₅, where that layer comes nearest to the bare defect, though a lone interstitial inside that layer counts from the edge at its own place. A built-in field makes that edge vary with depth, which moves any energy that changes the charge. A binding energy is what it takes to remove the passivant, and a reaction energy is negative where passivation gives energy off. An energy at an edge or at mid-gap has the Fermi level there in Si₀.₅Ge₀.₅, and each defect in its lowest held charge. Atoms keep their numbers in the clean stack, added ones follow those, and z runs across the layers. Each near atom is at its periodic image nearest the defect, so a bond may cross the cell's edge. An IAO charge is an atom's charge in our DFT code's intrinsic atomic orbitals.", "band_edges_eV": {"HSE06": {"Si₀.₅Ge₀.₅": {"valence": 0.0, "conduction": 0.73}, "Si": {"valence": -0.51, "conduction": 0.61}}, "HISS": {"Si₀.₅Ge₀.₅": {"valence": 0.0, "conduction": 0.98}, "Si": {"valence": -0.55, "conduction": 0.86}}, "TASK": {"Si₀.₅Ge₀.₅": {"valence": 0.0, "conduction": 0.72}, "Si": {"valence": -0.49, "conduction": 0.51}}, "r²SCAN": {"Si₀.₅Ge₀.₅": {"valence": 0.0, "conduction": 0.42}, "Si": {"valence": -0.48, "conduction": 0.28}}, "G₀W₀ from HSE06, in the bulk crystal, on HSE06's scale, with no like correction to the defect's levels": {"known_error": "G₀W₀'s edges aren't shown to be better than the hybrids'. It has no vertex terms or vibrations, its gap of Si is 1.41 eV, or 26% over the 1.12 measured at room temperature, and a start from r²SCAN made seven crystals' gaps 6 to 15% narrower.", "Si₀.₅Ge₀.₅": {"valence": -0.55, "conduction": 0.42}, "Si": {"valence": -1.06, "conduction": 0.35}}}, "binding_energy_eV": {"against 2 free H atoms": {"with both in charge 0": {"HSE06": 6.1, "HISS": 6.53, "r²SCAN": 6.16}, "with both in charge −1": {"HSE06": 5.92, "HISS": 6.36, "r²SCAN": 6.0}, "with both in charge −2": {"HSE06": 5.47, "HISS": 5.93, "r²SCAN": 5.63}, "at the valence edge": {"HSE06": 6.1, "HISS": 6.53, "r²SCAN": 6.16}, "at mid-gap": {"HSE06": 5.94, "HISS": 6.41, "r²SCAN": 5.95}, "at the conduction edge": {"HSE06": 5.53, "HISS": 6.01, "r²SCAN": 5.74}}, "against 2 separate atoms of interstitial H, as found at one place 6.8 Å into the Si": {"at the valence edge, where HSE06 gives that the charge +1": {"HSE06": 4.34, "r²SCAN": 4.6}, "at mid-gap, where HSE06 gives that the charge −1": {"HSE06": 4.51, "r²SCAN": 4.25}, "at the conduction edge, where HSE06 gives that the charge −1": {"HSE06": 3.36, "r²SCAN": 3.63}}}, "reaction_energy_at_mid-gap_eV": {"exchanging atoms with H₂ molecules": {"HSE06": -1.41, "HISS": -1.88, "r²SCAN": -1.28}}, "effect on the gap of Si₀.₅Ge₀.₅": {"bare, it has a deep level in the gap; with the passivant, it has a deep level in the gap": ["HSE06", "HISS", "TASK", "r²SCAN"]}, "lowest_held_charges_as_the_Fermi_level_rises_through_that_gap": {"bare": {"HSE06": ["0", "−1", "−2"], "HISS": ["0", "−1", "−2"], "TASK": ["0", "−1", "−2"], "r²SCAN": ["0", "−1", "−2"]}, "passivated": {"HSE06": ["0", "−1"], "HISS": ["0", "−1"], "TASK": ["0", "−1"], "r²SCAN": ["0", "−1"]}}, "charge_transition_levels_eV": {"bare": {"+2/+1": {"HSE06": -0.41, "HISS": -0.34, "TASK": -0.49, "r²SCAN": -0.45}, "+1/0": {"HSE06": -0.31, "HISS": -0.04, "TASK": -0.38, "r²SCAN": -0.33}, "0/−1": {"HSE06": 0.23, "HISS": 0.37, "TASK": 0.09, "r²SCAN": 0.02}, "−1/−2": {"HSE06": 0.34, "HISS": 0.63, "TASK": 0.19, "r²SCAN": 0.16}}, "passivated": {"0/−1": {"HSE06": 0.41, "HISS": 0.54, "TASK": 0.31, "r²SCAN": 0.17}, "−1/−2": {"HSE06": 0.79, "HISS": 1.06, "TASK": 0.78}}}, "agreement_of_the_functionals": {"spread_of_the_binding_energy_at_mid-gap": "0.47 eV, or 8% of HSE06's binding energy", "all_give_the_reaction_with_the_elements_one_sign": true}, "bare_at_mid-gap_in_HSE06": [{"charge": "−2", "net_spin_moment_mu_B": 0, "atoms": [{"atom": "Si158", "bonds_angstrom": {"Si147": 2.358, "Si168": 2.36, "Si162": 2.436, "Si138": 2.618}, "bond_angles_degrees": [101.0, 101.7, 107.0, 107.1, 107.6, 130.8], "iao_charge": -0.09, "iao_charge_in_the_clean_stack": 0.0}, {"atom": "Si138", "bonds_angstrom": {"Si158": 2.618, "Si123": 2.628, "Si128": 2.63, "Si153": 2.639}, "bond_angles_degrees": [84.7, 85.2, 94.7, 95.5, 178.7, 179.8], "iao_charge": 0.11, "iao_charge_in_the_clean_stack": 0.0}, {"atom": "Si133", "bonds_angstrom": {"Si126": 2.352, "Si122": 2.358, "Si150": 2.424}, "bond_angles_degrees": [100.1, 100.7, 108.2], "iao_charge": -0.11, "iao_charge_in_the_clean_stack": 0.0}, {"atom": "Si153", "bonds_angstrom": {"Si146": 2.358, "Si163": 2.361, "Si166": 2.425, "Si138": 2.639}, "bond_angles_degrees": [99.9, 101.3, 106.6, 107.9, 107.9, 131.5], "iao_charge": -0.1, "iao_charge_in_the_clean_stack": 0.0}, {"atom": "Si148", "bonds_angstrom": {"Si159": 2.355, "Si155": 2.358, "Si131": 2.425}, "bond_angles_degrees": [99.7, 100.5, 107.9], "iao_charge": -0.12, "iao_charge_in_the_clean_stack": 0.0}], "distances_across_the_defect_angstrom": {"Si158–Si138": 2.62, "Si138–Si153": 2.64, "Si138–Si133": 2.66, "Si133–Si153": 3.55, "Si158–Si133": 3.56, "Si158–Si153": 3.56}, "new_bonds_angstrom": {"Si138–Si153": 2.64, "Si138–Si158": 2.62}, "broken_bonds_angstrom": {"Si138–Si148": 2.67}, "largest_move_of_a_host_atom_angstrom": {"within 5 Å": 1.19, "beyond": 0.26}, "localised_orbitals": [{"eV": 0.17, "spin": "both", "filling": 1.0, "share_on_the_near_atoms": 0.53, "largest_shares": {"Si158": 0.11, "Si123": 0.11, "Si138": 0.05, "Si153": 0.05}}, {"eV": 0.22, "spin": "both", "filling": 1.0, "share_on_the_near_atoms": 0.5, "largest_shares": {"Si148": 0.1, "Si133": 0.1, "Si128": 0.07, "Si153": 0.07}}], "included_correction_for_periodic_images_eV": 0.17}], "passivated_in_HSE06": [{"charge": "0", "net_spin_moment_mu_B": 0, "atoms": [{"atom": "H241", "bonds_angstrom": {"Si133": 1.481}, "iao_charge": -0.1}, {"atom": "H242", "bonds_angstrom": {"Si153": 1.481}, "iao_charge": -0.09}, {"atom": "Si158", "bonds_angstrom": {"Si168": 2.358, "Si147": 2.361, "Si162": 2.499}, "bond_angles_degrees": [99.9, 99.9, 110.4], "iao_charge": 0.01, "iao_charge_in_the_clean_stack": 0.0}, {"atom": "Si138", "bonds_angstrom": {"Si128": 2.357, "Si148": 2.358, "Si123": 2.501}, "bond_angles_degrees": [99.9, 100.0, 109.7], "iao_charge": 0.01, "iao_charge_in_the_clean_stack": 0.0}, {"atom": "Si133", "bonds_angstrom": {"H241": 1.481, "Si150": 2.331, "Si126": 2.335, "Si122": 2.343}, "bond_angles_degrees": [103.9, 106.3, 107.5, 110.7, 113.6, 114.2], "iao_charge": 0.09, "iao_charge_in_the_clean_stack": 0.0}, {"atom": "Si153", "bonds_angstrom": {"H242": 1.481, "Si166": 2.332, "Si146": 2.332, "Si163": 2.337}, "bond_angles_degrees": [105.9, 106.2, 106.6, 111.3, 112.7, 113.4], "iao_charge": 0.09, "iao_charge_in_the_clean_stack": 0.0}], "distances_across_the_defect_angstrom": {"Si158–Si138": 2.91, "Si138–Si153": 3.87, "Si158–Si133": 3.87, "Si138–Si133": 3.88, "Si158–Si153": 3.9, "Si133–Si153": 4.23}, "new_bonds_angstrom": {"Si133–H241": 1.48, "Si153–H242": 1.48}, "largest_move_of_a_host_atom_angstrom": {"within 5 Å": 0.48, "beyond": 0.21}, "localised_orbitals": [{"eV": 0.61, "spin": "both", "filling": 0.0, "share_on_the_near_atoms": 0.6, "largest_shares": {"Si138": 0.15, "Si158": 0.15, "Si162": 0.06, "Si123": 0.06}}], "included_correction_for_periodic_images_eV": 0.0, "near_atoms_angstrom": {"H241": [-0.45, -0.55, -0.62], "H242": [0.1, 0.72, 0.62], "Si138": [2.1, 0.12, -1.01], "Si158": [1.19, -1.73, 1.04], "Si133": [-1.63, -0.86, -1.47], "Si153": [-0.29, 1.85, 1.48], "Si123": [1.47, 2.04, -2.47], "Si162": [-0.73, -2.38, 2.51], "Si126": [-2.12, 1.05, -2.71], "Si150": [-3.37, -1.36, -0.01], "Si166": [-2.1, 1.13, 2.76], "Si146": [-0.9, 3.58, 0.04], "Si122": [-0.93, -2.69, -2.76], "Si163": [1.59, 2.36, 2.78], "Si128": [2.79, -1.43, -2.65], "Si147": [1.6, -3.78, -0.04], "Si148": [3.99, 1.03, 0.07], "Si168": [2.83, -1.32, 2.69], "Si152": [-2.65, -3.13, 1.34], "Si134": [0.94, 4.05, -1.33], "Si137": [-0.25, -4.45, -1.36]}}, {"charge": "−1", "net_spin_moment_mu_B": 1, "atoms": [{"atom": "H241", "bonds_angstrom": {"Si133": 1.484}, "iao_charge": -0.07}, {"atom": "H242", "bonds_angstrom": {"Si153": 1.482}, "iao_charge": -0.07}, {"atom": "Si158", "bonds_angstrom": {"Si168": 2.349, "Si147": 2.352, "Si162": 2.41}, "bond_angles_degrees": [102.5, 102.5, 107.5], "iao_charge": -0.13, "iao_charge_in_the_clean_stack": 0.0}, {"atom": "Si138", "bonds_angstrom": {"Si128": 2.348, "Si148": 2.35, "Si123": 2.411}, "bond_angles_degrees": [102.3, 102.4, 106.4], "iao_charge": -0.13, "iao_charge_in_the_clean_stack": 0.0}, {"atom": "Si133", "bonds_angstrom": {"H241": 1.484, "Si150": 2.336, "Si126": 2.339, "Si122": 2.342}, "bond_angles_degrees": [102.8, 107.3, 108.6, 111.3, 112.8, 113.3], "iao_charge": 0.09, "iao_charge_in_the_clean_stack": 0.0}, {"atom": "Si153", "bonds_angstrom": {"H242": 1.482, "Si146": 2.337, "Si166": 2.338, "Si163": 2.339}, "bond_angles_degrees": [105.2, 106.9, 107.5, 111.9, 112.3, 112.5], "iao_charge": 0.09, "iao_charge_in_the_clean_stack": 0.0}], "distances_across_the_defect_angstrom": {"Si158–Si138": 3.24, "Si138–Si153": 3.82, "Si158–Si133": 3.84, "Si138–Si133": 3.84, "Si158–Si153": 3.85, "Si133–Si153": 4.15}, "new_bonds_angstrom": {"Si133–H241": 1.48, "Si153–H242": 1.48}, "largest_move_of_a_host_atom_angstrom": {"within 5 Å": 0.31, "beyond": 0.1}, "hirshfeld_spins": {"Si158": 0.23, "Si138": 0.22, "Si162": 0.06, "Si123": 0.06}, "hyperfine_couplings_MHz": [{"atom": "Si158", "isotope": "Si-29", "isotropic": -415.9, "principal_values": [-467.3, -392.2, -388.2]}, {"atom": "Si138", "isotope": "Si-29", "isotropic": -412.4, "principal_values": [-461.7, -389.8, -385.8]}, {"atom": "Si123", "isotope": "Si-29", "isotropic": -60.6, "principal_values": [-71.1, -57.0, -53.9]}, {"atom": "Si162", "isotope": "Si-29", "isotropic": -53.4, "principal_values": [-64.1, -49.4, -46.7]}], "localised_orbitals": [{"eV": -0.27, "spin": "down", "filling": 1.0, "share_on_the_near_atoms": 0.48, "largest_shares": {"Si158": 0.11, "Si138": 0.1, "H241": 0.03, "Si148": 0.03}}, {"eV": 0.22, "spin": "up", "filling": 1.0, "share_on_the_near_atoms": 0.63, "largest_shares": {"Si138": 0.17, "Si158": 0.17, "Si162": 0.05, "Si123": 0.05}}, {"eV": 0.96, "spin": "down", "filling": 0.0, "share_on_the_near_atoms": 0.47, "largest_shares": {"Si158": 0.12, "Si138": 0.12, "Si162": 0.04, "Si123": 0.04}}], "included_correction_for_periodic_images_eV": 0.03}, {"charge": "−2", "net_spin_moment_mu_B": 0, "atoms": [{"atom": "H241", "bonds_angstrom": {"Si138": 1.485}, "iao_charge": -0.05}, {"atom": "H242", "bonds_angstrom": {"Si153": 1.485}, "iao_charge": -0.06}, {"atom": "Si158", "bonds_angstrom": {"Si162": 2.351, "Si147": 2.356, "Si168": 2.368}, "bond_angles_degrees": [102.0, 102.5, 103.2], "iao_charge": -0.25, "iao_charge_in_the_clean_stack": 0.0}, {"atom": "Si138", "bonds_angstrom": {"H241": 1.485, "Si128": 2.338, "Si148": 2.341, "Si123": 2.343}, "bond_angles_degrees": [103.4, 108.0, 109.2, 111.2, 112.2, 112.4], "iao_charge": 0.09, "iao_charge_in_the_clean_stack": 0.0}, {"atom": "Si133", "bonds_angstrom": {"Si122": 2.351, "Si150": 2.356, "Si126": 2.366}, "bond_angles_degrees": [101.7, 102.6, 103.1], "iao_charge": -0.24, "iao_charge_in_the_clean_stack": 0.0}, {"atom": "Si153", "bonds_angstrom": {"H242": 1.485, "Si146": 2.34, "Si166": 2.342, "Si163": 2.342}, "bond_angles_degrees": [103.5, 107.2, 109.8, 111.8, 111.8, 112.3], "iao_charge": 0.09, "iao_charge_in_the_clean_stack": 0.0}], "distances_across_the_defect_angstrom": {"Si158–Si133": 3.35, "Si158–Si138": 3.75, "Si138–Si133": 3.76, "Si133–Si153": 3.76, "Si158–Si153": 3.77, "Si138–Si153": 4.07}, "new_bonds_angstrom": {"Si138–H241": 1.49, "Si153–H242": 1.48}, "largest_move_of_a_host_atom_angstrom": {"within 5 Å": 0.28, "beyond": 0.05}, "localised_orbitals": [{"eV": -0.02, "spin": "both", "filling": 1.0, "share_on_the_near_atoms": 0.56, "largest_shares": {"Si158": 0.12, "Si133": 0.11, "H241": 0.04, "H242": 0.04}}, {"eV": 0.63, "spin": "both", "filling": 1.0, "share_on_the_near_atoms": 0.63, "largest_shares": {"Si158": 0.17, "Si133": 0.16, "Si168": 0.05, "Si126": 0.05}}], "included_correction_for_periodic_images_eV": 0.15}], "hydrogen's_vibrations_in_r²SCAN": {"charge": "0", "stretches_with_only_that_bond's_atoms_moving_per_cm": [{"bond": "Si153–H242", "length_angstrom": 1.478, "with_H": {"harmonic": 2224, "anharmonic_fundamental": 2142}, "with_D": {"harmonic": 1600, "anharmonic_fundamental": 1558}}], "harmonic_modes_of_its_H_with_all_other_atoms_held_per_cm": [518, 538, 565, 621, 2169, 2200], "their_zero_point_energy_eV": {"H": 0.41, "D": 0.29}}, "higher_forms_with_the_passivant": {"charge 0": {"r²SCAN": [{"eV_higher": 0.03, "net_spin_moment_mu_B": 0, "new_bonds_angstrom": {"Si153–H242": 1.48, "Si158–H241": 1.48}}, {"eV_higher": 0.07, "net_spin_moment_mu_B": 0, "new_bonds_angstrom": {"Si138–H242": 1.48, "Si158–H241": 1.48}}, {"eV_higher": 0.11, "net_spin_moment_mu_B": 0, "new_bonds_angstrom": {"Si133–H242": 1.48, "Si138–H241": 1.48}}]}, "charge −1": {"r²SCAN": [{"eV_higher": 0.03, "net_spin_moment_mu_B": 1, "new_bonds_angstrom": {"Si138–H242": 1.48, "Si158–H241": 1.48}}]}, "charge −2": {"r²SCAN": [{"eV_higher": 0.03, "net_spin_moment_mu_B": 0, "new_bonds_angstrom": {"Si138–H242": 1.48, "Si158–H241": 1.48}}, {"eV_higher": 0.1, "net_spin_moment_mu_B": 0, "new_bonds_angstrom": {"Si133–H241": 1.49, "Si138–H242": 1.48}}]}}, "charges_tried_and_not_held_with_the_passivant": {"r²SCAN": {"+2": "a hole lay in the stack's own filled states, wholly or in part", "+1": "a hole lay in the stack's own filled states, wholly or in part", "−3": "an electron lay in the stack's own empty states, wholly or in part"}}, "run_times": ["r²SCAN relaxation in our DFT code, 40 runs (239 to 240 atoms): 43 to 2,230 s each on 16 vCPUs (AMD EPYC, AMD EPYC 9755, Intel Xeon, Intel Xeon 6975P-C).", "search of the defect's forms with the learned potential PET-MAD, 6 runs (239 to 241 atoms): 220 to 340 s each on 16 vCPUs (AMD EPYC, Intel Xeon).", "r²SCAN single point with a search for lower states in our DFT code, 6 runs (239 to 240 atoms): 144 to 805 s each on 16 vCPUs (AMD EPYC, AMD EPYC 9755, Intel Xeon).", "r²SCAN rough single points on the proposed forms in our DFT code, 19 runs (239 to 241 atoms): 28 to 629 s each on 16 vCPUs (AMD EPYC, AMD EPYC 9755, Intel Xeon, Intel Xeon 6975P-C, Intel Xeon Platinum 8488C).", "relaxations with a learned potential, and not DFT, 22 runs (239 to 241 atoms): 3 to 15 s each on one shared H100.", "r²SCAN relaxation in our DFT code, 98 runs (239 to 241 atoms): 10 to 59 s each on one H100.", "HSE06 relaxation in our DFT code (240 atoms): 14 s on one H200.", "HSE06 single point with a search for lower states in our DFT code (240 atoms): 37 s on one H200.", "HSE06 relaxation in our DFT code, 20 runs (239 to 241 atoms): 16 to 39 s each on one H100.", "HSE06 single point with a search for lower states in our DFT code, 11 runs (239 to 241 atoms): 41 to 58 s each on one H100.", "HISS single point with a search for lower states in our DFT code, 9 runs (239 to 241 atoms): 56 to 103 s each on one H100.", "TASK single point with a search for lower states in our DFT code, 8 runs (239 to 241 atoms): 13 to 24 s each on one H100.", "TASK single point with a search for lower states in our DFT code (240 atoms): 131 s on 16 vCPUs (AMD EPYC).", "r²SCAN single point with a search for lower states in our DFT code, 6 runs (241 atoms): 12 to 45 s each on one H100.", "r²SCAN displacements of hydrogen in our DFT code (241 atoms): 1,965 s on 16 vCPUs (Intel Xeon Platinum 8375C)."]}